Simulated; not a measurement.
{"formula": "Ti0.25Hf0.75", "space_group": "P6_3/mmc", "property": "random alloy", "of": {"alloy": "Ti1-xHfx", "x": 0.75}, "method": {"name": "r²SCAN on a special quasirandom cell of 60 atoms, at 0 K and without the entropy of mixing", "program": "The DFT code, and icet 4.0 for the arrangement", "known_error": "In our tests on six alloys of two metals, the mixing energy missed the measured or fitted one by 17 meV per atom on average, and by 48 in Cu–Au."}, "notes": ["Neither end member was found to have moments, and the cell was calculated without spin.", "The distances are means over each shared site's 12 nearest atoms.", "The formation energy is relative to ω-Ti (lower in r²SCAN than its usual form) and hcp Hf."], "structure": {"cell": {"a": 3.14, "c": 4.95}, "sites": [[{"Ti": 0.25, "Hf": 0.75}, "2c", "1/3", "2/3", 0.25]], "relaxed_in": "r²SCAN", "starting_structure": "one between the relaxed Ti and Hf, both begun in the structure of Ti, which is a measured one from the Crystallography Open Database"}, "values": {"mixing_energy_meV_per_atom": 28.9, "interaction_parameter_eV_per_shared_site": 0.154, "formation_energy_eV_per_atom": 0.033, "density_g_per_cm3": 11.46, "volume_Å3_per_atom": 21.13, "volume_above_vegards_law_percent": 0.6, "mean_nearest_neighbour_distances_Å": {"Ti–Ti": 3.05, "Ti–Hf": 3.09, "Hf–Hf": 3.12}}, "ground_state": {"method": "r²SCAN", "program": "dft", "energy_above_hull_meV_per_atom": 40}, "notes_on_the_results": {"notes": ["Among measured and predicted phases the hull is of Hf in its lowest form and HfTi2 (P6/mmm), and lies 11 meV per atom below the end members in this structure, from which the mixing energy is taken.", "The mixing energy takes the end members on the cell's own k-points, and would be 28.8 meV per atom with them on their usual meshes. In our tests on small cells of metals, the k-points left errors of up to 4 meV per atom in the mixing energy.", "The structure is the supercell's average, in Ti's symmetry, and the atoms lie up to 0.11 Å from its sites. A learned potential took the relaxation's first steps, and DFT finished it.", "Another structure of this formula, one from OQMD in space group P6_3/mmc, lies 7 meV per atom below the crystal. That structure has a formation energy of 0.026 eV per atom and 21.1 Å³ per atom, and is listed with 8 atoms in its primitive cell. On its own mesh of k-points, that structure's gap is zero in r²SCAN."]}, "run_times": {"this_property": ["r²SCAN single point, 8 runs (2 atoms): from 1 s (1,764 k-points, light settings) to 72 s (3,000 k-points) on 4 vCPUs, summing to 2.4 min.", "r²SCAN single point (60 atoms, 100 k-points): 18 min on 32 vCPUs (AMD EPYC).", "r²SCAN relaxation, 4 runs (2 atoms): from 9 s (3,179 k-points, 5 steps) to 51 s (5,733 k-points, 4 steps) on 4 vCPUs, summing to 2.4 min.", "r²SCAN relaxation (60 atoms, 48 k-points, 4 steps): 1.9 h on 16 vCPUs (AMD EPYC).", "r²SCAN single point with band energies, 2 runs (2 atoms): 3 s (1,521 k-points, bands at 424 k-points) and 8 s (1,152 k-points, bands at 356 k-points) on 4 vCPUs.", "The learned potential PET-MAD, first guess at the structure, which DFT may not use (2 atoms): 13 s on 4 vCPUs (AMD EPYC).", "The learned potential PET-MAD, relaxations of the shaken end members, with the choice of their supercell (60 atoms): 36 s on 4 vCPUs (AMD EPYC).", "icet and the learned potential PET-MAD, search for a special quasirandom structure, and its relaxation to start DFT from (60 atoms): 40 s on 4 vCPUs (AMD EPYC).", "Together these used 40 vCPU-hours.", "Its runs, timed or not, include those on its pure end members."]}}